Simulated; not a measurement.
{"step": "MoO(OH)I2* + H* → MoOI2* + H2O*", "face": "Mo(110)", "about": "Part of a network of reactions for the thermal atomic layer deposition of Mo on itself. The slab was cut from the crystal at rev-vdW-DF2's lattice (a = 3.149 Å), and is 6.7 Å thick, with its lowest 50% of atoms held. In rev-vdW-DF2's tests of this slab with Cl, CO and an adatom, a finer k-mesh than the energies' moved an energy of adsorption by up to 0.03 eV (1.5%), a wider cell (where the site was the same) by 0.02 eV (0.8%), and more held layers by 0.02 eV (0.9%), where the percentages are of those energies' mean size. ", "method": "Plane-wave PAW DFT in our DFT code. rev-vdW-DF2 made the structures and vibrations, from starts that learned potentials proposed, and r²SCAN+rVV10, optB88-vdW and RPBE are single points on those structures. optB88-vdW is close kin to rev-vdW-DF2, so their agreement shows little, and RPBE has no dispersion, so it binds large fragments too weakly. A star marks what is adsorbed. Each fragment is alone in its cell on a clean face, where a film that grows is crowded and rough. Energies are electronic, with no zero-point energy unless they say so. The slab is Mo64, with its lowest 32 atoms held, in a cell of 1.12 nm² by 22.5 Å, with a dipole correction. Its k-mesh is 2×2 shifted for structures and 3×3 for energies, which are extrapolated from a Gaussian smearing of 0.2 eV. Each energy had a search for lower electronic states. rev-vdW-DF2's also tested for a magnet, and the other methods have spin only where it found one. Wavenumbers are with the slab held still, so by the reduced mass the stretch of a bond to one of its atoms is too low, by up to about half where that atom is much the lighter. Reactants and products are each at their lowest found, and apart, from runs that aren't among those timed here. Atoms count as bonded within 1.22 times the sum of their covalent radii plus 0.1 Å, and hollows of different stacking aren't told apart.", "search": "The learned potential PET-MAD began 36 scans and 80 guesses with the bonds half made, and refined the lowest. Another learned potential climbed from 32 copies of the lowest tops. DFT tried 2 of the lowest paths, and a lower one may exist. Moves between sites and conformers are taken to be faster than the step. One calculator jumped between all these structures, which is the likely cause of any warning on its trajectory's energy.", "known_errors": ["Against 15 barriers of small molecules on Ru, Rh, Ir and NiAl, derived from measurements (three are those of functionals that match molecular beams, one of them RPBE), the mean absolute error was 0.41 eV (46% of the mean size) in rev-vdW-DF2, 0.50 (55%) in r²SCAN+rVV10, 0.35 (39%) in optB88-vdW and 0.16 (18%) in RPBE. On average rev-vdW-DF2 put the 7 from the gas 0.56 eV (77%) too low, the 5 splittings on the surface 0.29 eV (31%) too low and the 3 recombinations 0.28 eV (22%) too high. In rev-vdW-DF2, 29 differences between them of over 0.2 eV (0.87 on average) were 58% off, and 86% had the right sign. So rev-vdW-DF2 missed our pass mark (0.2 eV and 25%, with differences under 50% off and 85% right in sign). RPBE met it. Trends between faces are barely tested. No measured case had a halogen, a precursor or a large ligand, or was on Mo or a silicide.", "In all 26 whole reactions that were checked against tabulated enthalpies (of metal halides, carbonyls and RuO₄), all four methods put the way from the gaseous precursor to the film too far uphill, by a mean 1.6 to 1.9 eV a molecule (47% to 57% of the mean size). Their spread doesn't show this error, and how it's shared among the steps is unknown.", "A random 162 steps were searched again on PET-MAD alone, about three times as hard and from another seed. In rev-vdW-DF2 its top was over 0.1 eV lower (about 14% of a typical barrier) in 24, and that much higher in 11. Only 10 of the lower ones were converged saddles that lead to the products, and those were at most 0.5 eV lower.", "As a test of the program alone, VASP made r²SCAN+rVV10 single points on the same structures for 1099 steps of smaller fragments without spin. Its barriers differed from our DFT code's by a mean 0.004 eV (0.6% of their mean size), and by at most 0.03."], "outcome": "On the lowest proposed path DFT couldn't converge this step's saddle, so the barrier is only an estimate, which may be too high or too low. The top is no stationary point: DFT relaxed it with its reacting coordinates held where PET-MAD's path was highest, and with springs on any other bond within the adsorbate that was about to part. ", "reaction_energy_eV": {"rev-vdW-DF2": 1.21, "r²SCAN+rVV10": 1.31, "optB88-vdW": 1.22, "RPBE": 0.89, "range": "0.42 eV, 36% of their mean size (0.10 eV without RPBE)", "signs": "agree"}, "in_rev-vdW-DF2": {"apart": {"MoO(OH)I2*": "Mo to 3 Mo; I to 3 Mo (×2); O to 2 Mo; O to 3 Mo", "H*": "H to 3 Mo", "MoOI2*": "Mo to 4 Mo; I to 3 Mo (×2); O to 3 Mo", "H2O*": "O to 1 Mo"}, "at_the_top": {"bonds_to_the_slab_Å": {"Mo1–Mo(s)": [2.44, 2.48, 2.84, 2.87], "I2–Mo(s)": [2.86, 3.09], "I3–Mo(s)": [2.88, 2.89, 2.92], "O4–Mo(s)": [2.4, 2.42], "O6–Mo(s)": [2.1, 2.14, 2.18]}, "own_bonds_Å": {"Mo1–I2": 2.83, "Mo1–I3": 3.27, "O4–H5": 0.98, "Mo1–O6": 2.13, "O4–H7": 0.99}, "bader_charge_e": -1.69, "bader_charges_e": {"Mo1": 0.35, "I2": -0.43, "I3": -0.42, "O4": -1.19, "H5": 0.57, "O6": -1.12, "H7": 0.56}, "work_function_eV": {"clean": 4.84, "with_it": 3.9}, "d_band_centre_of_the_bonded_atoms_when_clean_eV": -0.21, "largest_move_of_a_slab_atom_Å": 0.17, "wavenumbers_cm-1": "26 51 63 72 91 101 112 119 128 163 217 225 313 346 362 413 459 496 1429 3315 3502", "structure_Å": "Mo1 0.00 0.00 1.87; I2 -0.21 -2.70 2.71; I3 3.21 -0.32 2.40; O4 -3.36 1.51 2.08; H5 -3.34 0.86 2.82; O6 -0.36 2.05 1.43; H7 -3.53 2.43 2.41; Mo(s) -0.99 -1.30 0.06; Mo(s) -1.91 1.30 0.16; Mo(s) 1.77 -1.28 0.05; Mo(s) 0.95 1.29 -0.02; Mo(s) -0.05 -3.87 0.10; Mo(s) 4.55 -1.36 0.06; Mo(s) 3.59 1.29 0.05; Mo(s) -4.57 1.30 0.02; Mo(s) -0.12 3.78 0.13"}}, "notes": ["Past the top further bonds part, to give MoOI* + H2O* + I*, so the path doesn't end at the equation's products, and any backward rate follows only from detailed balance."], "run_times": ["a search for a fragment's poses with the learned potential PET-MAD (70 atoms): 452 s on 16 vCPUs (AMD EPYC).", "a search for a step's saddles with the learned potential PET-MAD (71 atoms): 3,296 s on 16 vCPUs (AMD EPYC).", "rev-vdW-DF2 search for a saddle and its ends in our DFT code, with the learned potential PET-MAD choosing the steps (71 atoms): 4,426 s on 16 vCPUs (AMD EPYC).", "rev-vdW-DF2 relaxation of a slab in our DFT code (64 atoms): 29 s on 16 vCPUs (AMD EPYC).", "rev-vdW-DF2 single point on a slab in our DFT code, with a search for lower electronic states, 3 runs (64 to 71 atoms): 19 to 413 s each on 16 vCPUs (AMD EPYC).", "r²SCAN+rVV10 single point on a slab in our DFT code, with a search for lower electronic states, 2 runs (64 to 71 atoms): 123 to 195 s each on 16 vCPUs (AMD EPYC).", "optB88-vdW single point on a slab in our DFT code, with a search for lower electronic states, 2 runs (64 to 71 atoms): 37 to 72 s each on 16 vCPUs (AMD EPYC).", "RPBE single point on a slab in our DFT code, with a search for lower electronic states, 2 runs (64 to 71 atoms): 32 to 54 s each on 16 vCPUs (AMD EPYC).", "searches for saddles and their ends with a learned potential, and not DFT (71 atoms): 15 s on one shared H100.", "rev-vdW-DF2 force constants of an adsorbate by finite differences in our DFT code, 2 runs (71 atoms): 334 to 460 s each on 16 vCPUs (AMD EPYC)."]}